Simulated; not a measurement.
{"film": "Ni2Al3", "face": "Ni₂Al₃(10-11)", "precursor": "Ni(CH2CHCH2)2", "co_reactants": ["Al(CH3CH(CH2)CH3)3"], "abbreviations": {"CH3CH(CH2)CH3": "isobutyl, C4H9"}, "about": "A calculated cycle of thermal atomic layer deposition (ALD), in growth on one face of the film itself, so it says nothing of nucleation on another material. Its values are calculated, and use a measurement only where they say so. The precursor and the process may never have been tried, and volatility wasn't calculated. * marks an adsorbed species, (g) a gas and (s) a solid. Formulas show which atoms are joined, and no multiple bonds.", "caveat": "In rev-vdW-DF2's tests of this slab with Cl, CO and an adatom, a finer k-mesh than the energies' moved an energy of adsorption by up to 0.01 eV (0.9%), a wider cell (where the site was the same) by 0.01 eV (0.9%), and more held layers by 0.04 eV (2.9%), where the percentages are of those energies' mean size.", "series": ["Thermal ALD on Ni₂Al₃(10-11) with Al(CH3CH(CH2)CH3)3, in which the metal's precursor changes", "Thermal ALD on Ni₂Al₃(10-11) from Ni(CH2CHCH2)2, in which the co-reactant changes", "Thermal ALD from Ni(CH2CHCH2)2 and Al(CH3CH(CH2)CH3)3, in which the film or its face changes"], "conditions": "Ni(CH2CHCH2)2 at 10 Pa for 2 s, then Al(CH3CH(CH2)CH3)3 at 100 Pa for 10 s, each followed by 5 s in vacuum.", "method": {"slab": "The slab was cut from the crystal at rev-vdW-DF2's lattice (a = 4.023, c = 4.895 Å), and is 8.5 Å thick, with its lowest 56% of atoms held and Al outermost. In rev-vdW-DF2 it had the lowest surface energy of 27 endings of 9 low-index faces that aren't polar, each in its smallest cell, at chemical potentials midway between those of the film's equilibria with its two neighbouring solids.", "dft": "Plane-wave PAW DFT in our DFT code. Each adsorbed fragment and each step was calculated alone on a slab about 11 to 14 Å wide. Learned potentials proposed poses and paths, and rev-vdW-DF2 gave the structures and the adsorbates' harmonic vibrations. r²SCAN+rVV10, optB88-vdW and RPBE are single points on those. optB88-vdW is close kin to rev-vdW-DF2, so their agreement shows little. RPBE has no dispersion, and can leave a molecule unbound on those structures, which acts as a false barrier to its landing, so its kinetics means little for bulky precursors.", "network": "The steps were listed by rule: the loss of each ligand, the scissions of small fragments, chosen transfers of H and of ligands, and the ways to volatile products. A step outside that list may be faster. A metal complex or silane that any of our cycles doses is taken only in the pose in which it lands, even where a step makes it on the face. Some have a form that is lower by 0.2 to about 2 eV, so such a step can be far too slow. A larger ligand breaks down only by the one or two routes that a rough search with the learned potential PET-MAD found easiest, and takes H in one order. That choice matters: for one Ru precursor, adding other cycles' carbon fragments cut the growth 7 to 600 times, and the precursor's own deposition thousands of times. The co-reactant by itself runs on all this cycle's steps, which depend on the precursor's ligands, so its own deposit, and whether growth counts as self-limited, can differ greatly between cycles on one face.", "rates": "Harmonic transition-state theory, on the adsorbates' own modes less a saddle's lowest, with those under 50 cm⁻¹ raised to that, and ideal gases with their full entropy. There's no tunnelling, and equivalent paths count once. Diffusion and a molecule's landing in its adsorbed state are assumed to have no barrier. An atom joins or leaves a solid, with no barrier, as a bare adatom. On a flat face a lone one usually lies well above the solid, so the last ligand may leave more easily at a real step or island. A metal atom can also do so with one of the face's O, as at a kink, and in a further run with one halogen. Either can give etching, which may or may not be real. Where DFT's layers of a compound film's own elements, or of Al or Zn, gather into islands, atoms also pass straight between those and the solids, which can speed etching as well as growth, though a step's values are a lone adatom's. Other atoms first have to leave theirs.", "simulation": "Our own mean-field rate equations, with 15 sites a nm² and nothing fitted to measurements, ran from the clean face for up to 100 cycles. Residues can go on building up for thousands, so even a growth that isn't marked as still changing may later fall, or stop. By-products never return, one with a metal, Si or B but no C or H leaves no faster than its vapour pressure in that functional allows (where it isn't also a reactant, and the calculated solids and 100 Pa of O2 can make it up; RPBE's is often many powers of ten above the others', and can give false etching), and the face keeps its structure. In a cycle, residues stay on top and block the face, and a solid that their chemical potentials favour is only noted. The precursor was also run by itself, on the steps that all its cycles on this face share, and once more with its metal's carbides, nitrides, oxides and phosphides free to grow and one atomic layer of the film within reach. Any carbon of its own can also become graphite, with no barrier, in a third such run, and in no other. In those three its own O, and its N except on a nitride, are crowded as its other fragments are. No other solid has a surface of its own, so the model can miss the growth of an oxide that ends a real window. The cycles ended sooner only where they repeated exactly, or were very slow to integrate. Any others are marked as still changing if their deposit varied by over 5% plus 0.005 atoms a nm² in the last 30, unless they swing. A swing's mean can depend on the time steps. The metal and each calculated compound of the film's two elements can grow, with no barrier to nucleation or to mixing, though a bare metal atom reaches a compound only through its pure solid, and one atomic layer of the earlier film can react in each cycle, or in the whole of a reactant's run by itself. Many windows rest on that depth. Bare foreign adatoms that are under 1e-20 a site name no solid, unless the face also holds islands of them, or bare carbon chains.", "crowding": "A fragment's binding weakens as in DFT's layers of it, or of one with the same two or more atoms other than H, and steeply beyond the densest, which a small cell can make too sharp for a large ligand. Any other, and NH3, is raised by the layer's spreading pressure times its van der Waals footprint, and if it's volatile by at most its binding. Any attraction in DFT's layers is left out, unless single atoms gather into islands. A gas with a calculated vapour pressure counts as volatile above 1e-4 Pa, a sharp switch that can itself start or stop the growth. Only this cycle's own layers lend their curves, so another cycle on this face may crowd the same fragment differently. A molecule that may lie on top of the layer takes almost no room, so one that evaporates slowly can pile up past a layer. A metal complex's saddle is raised as its reactants are, and any other by the mean of its two sides. There are no hydrogen bonds between unlike species, so NH3 and H2O are hindered too much. In 5678 of our rev-vdW-DF2 calculations of a fragment or a saddle in a layer of another, made after this rule was chosen, the mean rise was 0.52 eV, and 0.80 eV by this rule, whose mean error was 0.50 eV (77% of the rises' mean size). 40% of those layers were of O, CO, Cl or F, and 75% on pure metals. A full layer can jam, since a step's products need their whole size in it, which can give a false lack of growth. Growth can be very sensitive to those sizes: making one residue 7% smaller cut one cycle's a hundredfold, and giving fragments that differ only in H their own sizes, in place of one, moved some onsets by over 200 K, in several functionals alike. The model also assumes that H crowds only H, that bare metal atoms crowd only each other, that a co-reactant's own O, N, halogen, Si, B, Al or Zn species crowd only each other (but for O beside a halide or oxide precursor), and that all the rest crowd each other. In DFT's layers those groups do crowd each other. The assumption stands in for a real layer's defects and for reactions on top of it, so the groups' amounts can add up to more than a real face holds. One further run has a single group. Where a layer was calculated in two cells, and its lone fragment binds more strongly in the wider one than in the narrower, that gain is left out, as is any smaller repulsion."}, "checks_against_measurements": ["This model missed our pass mark against published processes (70% of each outcome right, and temperatures within 50 K, better than guessing their median and 75% in order). So did an earlier version, whose cases guided its changes. It ran at its own doses, on flat faces, and is fitted to no case, but wasn't built blind to any. Growth counted, self-limited or not, at any temperature that the paper tried, unless one foreign solid stayed favoured. The figures are rev-vdW-DF2's. Its new cases are too few for a pass. Of 6 processes that grew the metal, it grew it in 3, but all of those are just old cases with one more dose. In 6 that grew an oxide or a nitride, it grew no metal, but nothing else either. For 7 precursors, its temperatures of decomposition were a mean 219 K from the published ones (42% of the absolute temperature; +162 K with its sign), or 120 K (23%; +40 K) if their carbon can become graphite, against 85 K for guessing their median. Many of the published ones are only upper bounds, and one is disputed. On the old cases, which are no test of the changes, it grew the metal in 19 of the 24 that did (RPBE in 4, and rev-vdW-DF2 in 2 if every adsorbate crowds every other), and wrongly in 3 of the 11 that didn't. It was off by 78 K (16%; +58 K) in 18 lowest reported temperatures of growth, against 47 K for guessing, and by 267 K (50%; +255 K) in 8 of decomposition, or 126 K (24%; +37 K) with graphite, against 86 K. Temperatures outside 50 to 650 °C count as those ends, and without graphite 9 of the 15 precursors didn't decompose below 650 °C. Most of the processes that grew the metal burn the ligands of Ru, Rh or Ir, and none confirms the model's growth from a chloride, or of a silicide or an aluminide.", "The model also missed our pass mark on published processes for Co, Cu, Ni, Pt, W and four nitrides, with no silicide or aluminide among them. They were listed beforehand, but the model was then changed after runs on closely related cycles, and a few weren't calculated. In rev-vdW-DF2 it grew the metal in 13 of 15 that did (7 if every adsorbate crowds every other, and 4 in RPBE), though two of those were only a Cu precursor's own decomposition. The count stayed at 13 until more of nitrogen's steps were added, which made it 14, but that came after these results had been seen, so the gain is no test. It grew the metal in just 2 of 12 more that had been set aside as poorer tests. It grew a conducting nitride in 2 of 10 that did, and only from 450 °C. Of 28 that gave an oxide, another nitride or nothing, it wrongly grew the conductor in 11 (4 with that crowding), and nothing in 14. With O₂ or O₃ as the only co-reactant, all 12 processes of Co, Cu, Ni and W really gave oxides, but it gave the metal in 7. It was off by a mean 122 K (23% of the absolute temperature; +89 K with its sign) in 11 lowest reported temperatures of growth, most of all on the nitrides, against 79 K for guessing their median. In 11 temperatures of decomposition, many only bounds and none on Cu or Ni, it was off by 264 K (51%; +264 K), or 135 K (26%; +84 K) with graphite, against 66 K. Those figures count as 650 °C the 2 that didn't grow below that, and the 7 that didn't decompose (1 with graphite).", "Against the tabulated enthalpies of 26 whole reactions of 12 precursors (halides, carbonyls and RuO₄), for each molecule of precursor, the mean absolute error was 1.57 eV (47% of the mean size) in rev-vdW-DF2, 1.59 (47%) in r²SCAN+rVV10, 1.94 (57%) in optB88-vdW and 1.76 (52%) in RPBE. Every one was too far uphill in every method, so the methods' spread doesn't show this error. VASP repeated three of them in all but RPBE, and was a further 0.05 to 0.36 eV uphill (2% to 13% of the error). In rev-vdW-DF2, 93 differences between them of over 0.3 eV (5.1 on average) were 15% off, and 95% had the right sign. So rev-vdW-DF2 missed our pass mark (0.5 eV and 15%). For 3 that burn two precursors' ligands, the mean absolute error was 5.53 eV (8.9% of the mean size) in rev-vdW-DF2, 4.46 (7.1%) in r²SCAN+rVV10, 5.67 (9.1%) in optB88-vdW and 4.88 (7.8%) in RPBE. So rev-vdW-DF2 missed our pass mark (the same).", "Against 15 barriers of small molecules on Ru, Rh, Ir and NiAl, derived from measurements (three are those of functionals that match molecular beams, one of them RPBE), the mean absolute error was 0.41 eV (46% of the mean size) in rev-vdW-DF2, 0.50 (55%) in r²SCAN+rVV10, 0.35 (39%) in optB88-vdW and 0.16 (18%) in RPBE. On average rev-vdW-DF2 put the 7 from the gas 0.56 eV (77%) too low, the 5 splittings on the surface 0.29 eV (31%) too low and the 3 recombinations 0.28 eV (22%) too high. In rev-vdW-DF2, 29 differences between them of over 0.2 eV (0.87 on average) were 58% off, and 86% had the right sign. So rev-vdW-DF2 missed our pass mark (0.2 eV and 25%, with differences under 50% off and 85% right in sign). RPBE met it. Trends between faces are barely tested. No measured case had a halogen, a precursor or a large ligand, or was on Mo or a silicide.", "Against 9 binding energies of H, O and small molecules on Ru, Rh and Ir, derived from measurements, the mean absolute error was 0.33 eV (29% of the mean size) in rev-vdW-DF2, 0.49 (43%) in r²SCAN+rVV10, 0.33 (29%) in optB88-vdW and 0.29 (25%) in RPBE. In rev-vdW-DF2, all of them were too strong. RPBE's error is mostly that of NH₃ and two alkanes, which it binds too weakly or not at all. In rev-vdW-DF2, 7 differences between them of over 0.2 eV (0.61 on average) were 25% off, and 100% had the right sign. So rev-vdW-DF2 missed our pass mark (0.2 eV and 25%, with differences under 50% off and 85% right in sign). Trends between faces are barely tested. No measured case had a halogen, a precursor or a large ligand, or was on Mo or a compound."], "this_network": {"fragments": 47, "steps": {"with a saddle": 68}, "layers": 10}, "how_steps_are_given": "Each functional's list is the reaction energy and the barrier (electronic, in eV), and log10 of the rate constant per second at 200, 300 and 400 °C. All are for the bare face, and count from reactants that lie apart, so crowding changes them. A rate is the constant times each reactant's coverage, and a landing's is for one site at its dose's pressure. The bonds and the prefactor are rev-vdW-DF2's, and the prefactor goes with the electronic barrier at 300 °C. The lists of fastest steps rank only scissions, chosen transfers and desorption, and not additions or most other reverse steps, which may be faster.", "cycle": {"simulation": "rev-vdW-DF2's at 400 °C", "outcome": "no growth of Ni2Al3, with solid C favoured; the co-reactant by itself, from the clean face, goes on depositing its own metal", "route": "A closed route for one unit of film, which doesn't run at any useful rate. It's pieced together from the commonest steps in any of that simulation's cycles, with a preference for taking up a co-reactant and for ordinary by-products.", "net": {"reaction": "7 Al(CH3CH(CH2)CH3)3(g) + 2 Ni(CH2CHCH2)2(g) → Ni2Al3(s) + 4 Al(CH3CH(CH2)CH3)2(CH2CHCH2)(g) + 13 CH3C(CH2)CH3(g) + 13/2 H2(g)", "electronic energy, and free energy at 200, 300 and 400 °C with each gas at 1 bar, in eV": {"rev-vdW-DF2": [4.35, -7.59, -9.71, -11.85], "r²SCAN+rVV10": [5.23, -6.71, -8.84, -10.97], "optB88-vdW": [4.64, -7.31, -9.43, -11.56], "RPBE": [2.27, -9.68, -11.8, -13.93]}, "agreement": "The functionals agree on the sign at 300 °C, where they differ by up to 2.96 eV, or 30% of its mean size.", "by_other_methods": {"about": "Enthalpy at 298 K, partly from measurement. The gases and the solid's free atoms are in each method, in Gaussians, with rev-vdW-DF2's vibrations. The atoms condense by their elements' measured enthalpies of sublimation (CRC Handbook, 2000), and a compound forms from its elements in rev-vdW-DF2. It has no spin–orbit coupling, whose lowering of a heavy atom would put deposition further downhill. No rate or simulation uses it. Against the tabulated enthalpies of 12 reductions of gaseous halides and oxides by H₂, the mean absolute error was 0.46 eV (20% of the mean size) in ωB97M-V, 0.55 (23%) in ωB97M(2) and 0.35 (15%) in CCSD(T). So ωB97M-V missed our pass mark (0.5 eV and 15%). On the 26 reactions by which the slabs' methods were checked, the mean absolute error was 0.72 eV (21% of the mean size) in ωB97M-V, 0.85 (25%) in ωB97M(2) and 0.32 (9.4%) in CCSD(T). On the 3 that burn ligands, the mean absolute error was 1.68 eV (2.7% of the mean size) in ωB97M-V, 1.68 (2.7%) in ωB97M(2) and 0.32 (2.1%) in CCSD(T) (on the 1 that gave a value). No scored case had Rh or Ir. The double hybrid ωB97M(2) can break down on Ni and Co complexes: it gives 4.0 eV for Ni(CO)4 → Ni + 4 CO, over twice CCSD(T)'s 1.9. No scored case had Co.", "enthalpy_at_25_°C_eV": {"CCSD(T)": 4.25, "ωB97M-V": 3.02, "ωB97M(2)": 6.66}}}, "doses": [{"dose": "Ni(CH2CHCH2)2", "sum": "4 Al(s) + 2 Ni(CH2CHCH2)2(g) + 3 Al* → Ni2Al3(s) + 4 Al(CH2CHCH2)*", "steps": [{"step": "Ni(CH2CHCH2)2(g) → Ni(CH2CHCH2)2*", "times": "2", "rev-vdW-DF2": [-3.34, 0.0, 3.8, 3.8, 3.8], "r²SCAN+rVV10": [-3.45, 0.0, 3.8, 3.8, 3.8], "optB88-vdW": [-3.48, 0.0, 3.8, 3.8, 3.8], "RPBE": [-2.15, 0.0, 3.8, 3.8, 3.8]}, {"step": "Ni(CH2CHCH2)2* → Ni(CH2CHCH2)* + CH2CHCH2*", "times": "2", "rev-vdW-DF2": [-0.89, 0.23, 10.1, 10.5, 10.8], "r²SCAN+rVV10": [-0.94, 0.25, 9.9, 10.4, 10.7], "optB88-vdW": [-0.88, 0.21, 10.3, 10.7, 11.0], "RPBE": [-0.97, 0.18, 10.6, 11.0, 11.2], "bonds_at_the_saddle": "Ni–C 2.78 Å", "log10_prefactor": 12.6}, {"step": "Ni(CH2CHCH2)* → Ni* + CH2CHCH2*", "times": "2", "rev-vdW-DF2": [0.06, 0.85, 3.9, 5.4, 6.5], "r²SCAN+rVV10": [0.36, 1.11, 1.1, 3.1, 4.6], "optB88-vdW": [-0.05, 0.74, 5.0, 6.4, 7.3], "RPBE": [0.15, 0.87, 3.6, 5.2, 6.4], "bonds_at_the_saddle": "Ni–C 3.35 Å", "log10_prefactor": 12.9}, {"step": "Al(s) → Al*", "times": "4", "reaction_energy_eV": {"rev-vdW-DF2": -0.08, "r²SCAN+rVV10": 0.0, "optB88-vdW": -0.17, "RPBE": -0.1}}, {"step": "Al* + CH2CHCH2* → Al(CH2CHCH2)*", "times": "4", "rev-vdW-DF2": [0.68, -0.8, 1.6, 3.3], "r²SCAN+rVV10": [0.66, 1.48, -2.9, -0.1, 1.8], "optB88-vdW": [0.7, 1.3, -0.9, 1.5, 3.2], "RPBE": [0.65, 1.39, -1.9, 0.7, 2.5], "bonds_at_the_saddle": "Al–C 3.66 Å", "log10_prefactor": 12.9}, {"step": "Ni* → Ni(s)", "times": "2", "reaction_energy_eV": {"rev-vdW-DF2": 0.06, "r²SCAN+rVV10": -0.2, "optB88-vdW": 0.13, "RPBE": 0.2}}, {"step": "3/4 Ni(s) + Al* → 1/4 Ni3Al4(s)", "times": "8/3", "reaction_energy_eV": {"rev-vdW-DF2": -1.03, "r²SCAN+rVV10": -1.13, "optB88-vdW": -0.97, "RPBE": -0.96}}, {"step": "2 Ni3Al4(s) + Al* → 3 Ni2Al3(s)", "times": "1/3", "reaction_energy_eV": {"rev-vdW-DF2": -0.41, "r²SCAN+rVV10": -0.43, "optB88-vdW": -0.48, "RPBE": -0.31}}]}, {"dose": "Al(CH3CH(CH2)CH3)3", "sum": "7 Al(CH3CH(CH2)CH3)3(g) + 4 Al(CH2CHCH2)* → 4 Al(s) + 4 Al(CH3CH(CH2)CH3)2(CH2CHCH2)(g) + 3 Al* + 13 CH3C(CH2)CH3(g) + 13/2 H2(g)", "steps": [{"step": "Al(CH3CH(CH2)CH3)3(g) → Al(CH3CH(CH2)CH3)3*", "times": "7", "rev-vdW-DF2": [-1.48, 0.0, 4.8, 4.7, 4.7], "r²SCAN+rVV10": [-1.59, 0.0, 4.8, 4.7, 4.7], "optB88-vdW": [-1.57, 0.0, 4.8, 4.7, 4.7], "RPBE": [0.3, 0.3, -4.6, -3.9, -3.4]}, {"step": "Al(CH3CH(CH2)CH3)3* → Al(CH3CH(CH2)CH3)2* + CH3CH(CH2)CH3*", "times": "7", "rev-vdW-DF2": [-0.86, 0.03, 12.5, 12.5, 12.5], "r²SCAN+rVV10": [-0.91, 0.06, 12.1, 12.3, 12.3], "optB88-vdW": [-0.84, 0.03, 12.5, 12.5, 12.6], "RPBE": [-1.04, 0.01, 12.7, 12.7, 12.7], "bonds_at_the_saddle": "Al–C 2.47 Å", "log10_prefactor": 12.8}, {"step": "Al(CH3CH(CH2)CH3)2* → Al(CH3CH(CH2)CH3)* + CH3CH(CH2)CH3*", "times": "3", "rev-vdW-DF2": [-0.65, 0.12, 11.0, 11.2, 11.4], "r²SCAN+rVV10": [-0.63, 0.15, 10.7, 11.0, 11.2], "optB88-vdW": [-0.69, 0.11, 11.1, 11.3, 11.5], "RPBE": [-0.82, 0.0, 12.4, 12.4, 12.4], "bonds_at_the_saddle": "Al–C 2.50 Å", "log10_prefactor": 12.3}, {"step": "Al(CH3CH(CH2)CH3)* → Al* + CH3CH(CH2)CH3*", "times": "3", "rev-vdW-DF2": [-0.24, 0.86, 3.9, 5.4, 6.6], "r²SCAN+rVV10": [-0.2, 0.96, 2.8, 4.6, 5.8], "optB88-vdW": [-0.24, 0.92, 3.2, 4.9, 6.1], "RPBE": [-0.1, 1.02, 2.2, 4.1, 5.4], "bonds_at_the_saddle": "Al–C 2.48 Å", "log10_prefactor": 13.0}, {"step": "CH3CH(CH2)CH3* → CH3C(CH2)CH3* + H*", "times": "13", "rev-vdW-DF2": [-0.17, 0.89, 4.6, 6.1, 7.2], "r²SCAN+rVV10": [-0.14, 0.95, 4.0, 5.6, 6.7], "optB88-vdW": [-0.22, 0.88, 4.8, 6.2, 7.3], "RPBE": [-0.02, 0.94, 4.1, 5.7, 6.8], "bonds_at_the_saddle": "C–H 2.06 Å", "log10_prefactor": 14.0}, {"step": "CH3C(CH2)CH3* → CH3C(CH2)CH3(g)", "times": "13", "rev-vdW-DF2": [1.48, 1.48, 2.0, 4.7, 6.6], "r²SCAN+rVV10": [1.55, 1.55, 1.3, 4.1, 6.1], "optB88-vdW": [1.56, 1.56, 1.3, 4.1, 6.0], "RPBE": [0.64, 0.64, 11.0, 12.1, 12.9], "log10_prefactor": 17.8}, {"step": "Al(CH2CHCH2)* → Al* + CH2CHCH2*", "times": "4", "rev-vdW-DF2": [-0.68, 6.0, 7.1, 7.9], "r²SCAN+rVV10": [-0.66, 0.82, 3.8, 5.3, 6.4], "optB88-vdW": [-0.7, 0.59, 6.2, 7.3, 8.0], "RPBE": [-0.65, 0.74, 4.6, 6.0, 6.9], "bonds_at_the_saddle": "Al–C 3.66 Å", "log10_prefactor": 12.5}, {"step": "Al(CH3CH(CH2)CH3)2* + CH2CHCH2* → Al(CH3CH(CH2)CH3)2(CH2CHCH2)*", "times": "4", "rev-vdW-DF2": [0.53, 0.59, 6.1, 7.3, 8.1], "r²SCAN+rVV10": [0.53, 0.69, 5.1, 6.4, 7.3], "optB88-vdW": [0.52, 0.56, 6.5, 7.6, 8.3], "RPBE": [0.64, 0.64, 5.8, 7.0, 7.8], "bonds_at_the_saddle": "Al–C 2.85 Å", "log10_prefactor": 12.5}, {"step": "Al(CH3CH(CH2)CH3)2(CH2CHCH2)* → Al(CH3CH(CH2)CH3)2(CH2CHCH2)(g)", "times": "4", "rev-vdW-DF2": [2.44, 2.44, -6.4, -1.9, 1.3], "r²SCAN+rVV10": [2.54, 2.54, -7.5, -2.8, 0.5], "optB88-vdW": [2.53, 2.53, -7.4, -2.7, 0.6], "RPBE": [0.79, 0.79, 11.1, 12.6, 13.1], "log10_prefactor": 19.5}, {"step": "2 H* → H2*", "times": "13/2", "rev-vdW-DF2": [0.8, 1.05, 2.4, 4.2, 5.6], "r²SCAN+rVV10": [0.92, 1.19, 0.9, 3.0, 4.5], "optB88-vdW": [0.87, 1.13, 1.5, 3.5, 5.0], "RPBE": [0.73, 1.05, 2.3, 4.2, 5.6], "bonds_at_the_saddle": "H–H 0.92 Å", "log10_prefactor": 13.4}, {"step": "H2* → H2(g)", "times": "13/2", "rev-vdW-DF2": [0.05, 0.05, 11.5, 11.4, 11.3], "r²SCAN+rVV10": [0.05, 0.05, 11.5, 11.4, 11.3], "optB88-vdW": [0.06, 0.06, 11.3, 11.3, 11.2], "RPBE": [-0.01, 0.0, 12.1, 11.9, 11.8], "log10_prefactor": 11.8}, {"step": "Al* → Al(s)", "times": "4", "reaction_energy_eV": {"rev-vdW-DF2": 0.08, "r²SCAN+rVV10": 0.0, "optB88-vdW": 0.17, "RPBE": 0.1}}]}]}, "competing_reactions": {"fastest_steps_of_each_reactant_and_ligand": {"Ni(CH2CHCH2)2*": [{"step": "Ni(CH2CHCH2)2* → Ni(CH2CHCH2)* + CH2CHCH2*", "values": "as above"}, {"step": "Ni(CH2CHCH2)2* → Ni(CH2CHCH2)(CH2CHCH)* + H*", "rev-vdW-DF2": [-0.69, 0.81, 5.9, 7.1, 7.9], "r²SCAN+rVV10": [-0.81, 0.82, 5.7, 7.0, 7.8], "optB88-vdW": [-0.68, 0.82, 5.7, 6.9, 7.8], "RPBE": [-0.67, 0.93, 4.5, 6.0, 7.0], "bonds_at_the_saddle": "C–H 1.60 Å", "log10_prefactor": 14.2}, {"step": "Ni(CH2CHCH2)2* + H* → Ni(CH2CHCH2)* + CH3CHCH2*", "rev-vdW-DF2": [-0.81, 1.33, -1.1, 1.3, 3.0], "r²SCAN+rVV10": [-0.86, 1.35, -1.3, 1.1, 2.9], "optB88-vdW": [-0.74, 1.42, -2.1, 0.5, 2.4], "RPBE": [-1.0, 1.34, -1.3, 1.2, 2.9], "bonds_at_the_saddle": "Ni–C 2.51 Å, C–H 1.50 Å", "log10_prefactor": 13.0}, {"step": "Ni(CH2CHCH2)2* → Ni(CH2CHCH2)2(g)", "rev-vdW-DF2": [3.34, 3.34, -18.1, -12.0, -7.8], "r²SCAN+rVV10": [3.45, 3.45, -19.3, -13.0, -8.7], "optB88-vdW": [3.48, 3.48, -19.7, -13.3, -8.9], "RPBE": [2.15, 2.15, -5.4, -1.6, 1.1], "log10_prefactor": 17.3}], "Al(CH3CH(CH2)CH3)3*": [{"step": "Al(CH3CH(CH2)CH3)3* → Al(CH3CH(CH2)CH3)2* + CH3CH(CH2)CH3*", "values": "as above"}, {"step": "Al(CH3CH(CH2)CH3)3* → Al(CH3CH(CH2)CH3)3(g)", "rev-vdW-DF2": [1.48, 1.48, 3.4, 6.1, 7.9], "r²SCAN+rVV10": [1.59, 1.59, 2.2, 5.1, 7.1], "optB88-vdW": [1.57, 1.57, 2.4, 5.3, 7.2], "RPBE": [-0.3, 0.0, 13.0, 13.1, 13.1], "log10_prefactor": 19.1}], "CH2CHCH2*": [{"step": "CH2CHCH2* → CH2CHCH* + H*", "rev-vdW-DF2": [0.15, 1.32, 1.0, 3.2, 4.8], "r²SCAN+rVV10": [0.07, 1.4, 0.2, 2.6, 4.2], "optB88-vdW": [0.13, 1.33, 1.0, 3.2, 4.8], "RPBE": [0.14, 1.32, 1.0, 3.2, 4.8], "bonds_at_the_saddle": "C–H 1.60 Å", "log10_prefactor": 14.8}], "CH3CH(CH2)CH3*": [{"step": "CH3CH(CH2)CH3* → CH3C(CH2)CH3* + H*", "values": "as above"}]}, "the_precursor_alone": {"about": "One dose and purge of the precursor on the clean face at 400 °C, in rev-vdW-DF2's simulation.", "gases_given_off_less_taken_up_per_nm2": {"H2(g)": 5.6, "Ni(CH2CHCH2)2(g)": -3.0, "C2H2(g)": 0.81, "CH3CHCH2(g)": 0.37}, "left_on_each_nm2": {"CHCHCH*": 4.2, "C*": 0.72, "CH2CCH*": 0.41, "Ni*": 0.34, "Al(CH2CHCH2)*": 0.32, "CH*": 0.084}, "one_of_its_routes": "Ni2Al3(s) + Ni(CH2CHCH2)2(g) → 3 NiAl(s) + 2 CHCHCH* + 2 H2(g)", "steps": [{"step": "Ni(CH2CHCH2)2(g) → Ni(CH2CHCH2)2*", "values": "as above"}, {"step": "Ni(CH2CHCH2)2* → Ni(CH2CHCH2)* + CH2CHCH2*", "values": "as above"}, {"step": "Ni(CH2CHCH2)* → Ni(CH2CHCH)* + H*", "rev-vdW-DF2": [0.05, 1.01, 3.4, 5.0, 6.1], "r²SCAN+rVV10": [0.13, 1.09, 2.7, 4.3, 5.6], "optB88-vdW": [-0.06, 1.03, 3.3, 4.9, 6.0], "RPBE": [0.15, 1.17, 1.7, 3.6, 4.9], "bonds_at_the_saddle": "C–H 1.66 Å", "log10_prefactor": 13.9}, {"step": "Ni(CH2CHCH)* → Ni* + CH2CHCH*", "rev-vdW-DF2": [0.16, 0.52, 7.4, 8.4, 9.0], "r²SCAN+rVV10": [0.29, 0.6, 6.5, 7.6, 8.4], "optB88-vdW": [0.13, 0.51, 7.5, 8.4, 9.1], "RPBE": [0.14, 0.53, 7.2, 8.2, 8.9], "bonds_at_the_saddle": "Ni–C 2.54 Å", "log10_prefactor": 12.9}, {"step": "CH2CHCH2* → CH2CHCH* + H*", "values": "as above"}, {"step": "CH2CHCH* → CHCHCH* + H*", "times": "2", "rev-vdW-DF2": [-0.25, 1.1, 3.0, 4.8, 6.1], "r²SCAN+rVV10": [-0.31, 1.26, 1.3, 3.4, 4.9], "optB88-vdW": [-0.31, 1.07, 3.4, 5.1, 6.3], "RPBE": [-0.08, 1.21, 1.9, 3.9, 5.3], "bonds_at_the_saddle": "C–H 1.71 Å", "log10_prefactor": 14.5}, {"step": "2 H* → H2*", "times": "2", "values": "as above"}, {"step": "H2* → H2(g)", "times": "2", "values": "as above"}, {"step": "Ni* → Ni(s)", "values": "as above"}, {"step": "Ni2Al3(s) → 2 NiAl(s) + Al*", "reaction_energy_eV": {"rev-vdW-DF2": 0.41, "r²SCAN+rVV10": 0.47, "optB88-vdW": 0.44, "RPBE": 0.33}}, {"step": "1/3 Ni(s) + Al* → 1/3 NiAl3(s)", "times": "3", "reaction_energy_eV": {"rev-vdW-DF2": -0.47, "r²SCAN+rVV10": -0.54, "optB88-vdW": -0.41, "RPBE": -0.43}}, {"step": "1/2 NiAl3(s) → 1/2 NiAl(s) + Al*", "times": "2", "reaction_energy_eV": {"rev-vdW-DF2": 0.09, "r²SCAN+rVV10": 0.14, "optB88-vdW": 0.04, "RPBE": 0.05}}]}, "by_thermodynamics": {"about": "Each reactant's most favourable overall reaction by itself or with the film, whatever its rate, among the calculated solids and this network's gases, by rev-vdW-DF2's free energy at 300 °C.", "Ni(CH2CHCH2)2": {"reaction": "Ni2Al3(s) + Ni(CH2CHCH2)2(g) → 3 NiAl(s) + 7/2 C(s) + 5/2 CH4(g)", "electronic energy, and free energy at 200, 300 and 400 °C with each gas at 1 bar, in eV": {"rev-vdW-DF2": [-4.69, -5.51, -5.67, -5.83], "r²SCAN+rVV10": [-4.87, -5.7, -5.86, -6.01], "optB88-vdW": [-4.6, -5.43, -5.59, -5.74], "RPBE": [-4.11, -4.94, -5.1, -5.25]}, "agreement": "The functionals agree on the sign at 300 °C, where they differ by up to 0.76 eV, or 14% of its mean size."}, "Al(CH3CH(CH2)CH3)3": {"reaction": "Al(CH3CH(CH2)CH3)3(g) → 1/4 Al4C3(s) + 9/2 C(s) + 27/4 CH4(g)", "electronic energy, and free energy at 200, 300 and 400 °C with each gas at 1 bar, in eV": {"rev-vdW-DF2": [-2.94, -6.81, -7.52, -8.21], "r²SCAN+rVV10": [-3.08, -6.95, -7.65, -8.34], "optB88-vdW": [-2.96, -6.83, -7.54, -8.23], "RPBE": [-3.07, -6.94, -7.64, -8.34]}, "agreement": "The functionals agree on the sign at 300 °C, where they differ by up to 0.13 eV, or 2% of its mean size."}}, "decomposition_in_the_gas": {"method": "Single points in Gaussian bases in our DFT code, on PBE0-D3(BJ) structures, for the single steps that a search with the learned potential OrbMol-v2 found likeliest. Saddles have transition-state theory's rates, and bonds that break without one a ceiling, from rejoining at every collision. The rates are for 10 Pa of the vapour in 100 Pa of N2, and are forward ones alone, so less is lost where the products rejoin. Surfaces, chains and routes of several steps aren't counted, and can be far faster. Against 5 measured rates of silanes' and aluminium alkyls' eliminations at high pressure, the rates were off by a mean factor of 18.1 in ωB97M-V, 19.8 in PBE0-D3(BJ) and 86.0 in r²SCAN-D4. As free-energy barriers, in ωB97M-V, 8 differences between them of over 0.2 eV (0.68 on average) were 29% off, and 100% had the right sign. So ωB97M-V missed our pass mark (tenfold, with differences under 50% off and 85% right in sign). No transition metal's rate was checked, nor the slowing at low pressure. These rates aren't in the simulation.", "Ni(CH2CHCH2)2": {"fastest_at_400_°C": "Ni(CH2CHCH2)2 → Ni + CH2CHCH2CH2CHCH2", "doubts": ["Some of these results are doubtful; see the notes after them."], "log10 of a ceiling on the calculated channels' forward rate per second at 200, 300 and 400 °C": {"ωB97M-V": [-9.1, -4.5, -1.2], "PBE0-D3(BJ)": [-11.0, -6.0, -2.5], "r²SCAN-D4": [-18.6, -11.8, -7.0], "ωB97M(2)": [-25.7, -17.7, -12.1], "CCSD(T)": [-18.4, -12.1, -7.7]}, "notes_on_the_results": {"doubts": ["The fastest channel, Ni(CH2CHCH2)2 → Ni + CH2CHCH2CH2CHCH2, needs a change of spin, so its real rate may be lower by many powers of ten.", "ωB97M-V's energy of Ni(CH2CHCH2)2 → Ni + CH2CHCH2CH2CHCH2 is 84 kJ/mol below CCSD(T)'s 334 (both electronic), so the main value is unsure.", "The energy of Ni(CH2CHCH2)2 → Ni + CH2CHCH2CH2CHCH2 by ωB97M(2) lies 66 kJ/mol outside the other functionals' 250 to 357 (all electronic). Either side may be wrong."]}}, "Al(CH3CH(CH2)CH3)3": {"fastest_at_400_°C": "Al(CH3CH(CH2)CH3)3 → AlH(CH3CH(CH2)CH3)2 + CH3C(CH2)CH3", "doubts": ["Some of these results are doubtful; see the notes after them."], "log10 of the calculated channels' forward rate per second at 200, 300 and 400 °C": {"ωB97M-V": [1.4, 3.6, 5.1], "PBE0-D3(BJ)": [2.2, 4.3, 5.7], "r²SCAN-D4": [3.6, 5.4, 6.4], "ωB97M(2)": [1.1, 3.3, 4.9], "CCSD(T)": [1.1, 3.3, 4.9]}, "notes_on_the_results": {"doubts": ["This molecule is one of the check's. At 140 °C and high pressure, ωB97M-V's rate for single molecules is 280 times too fast."]}}}}, "simulated_growth": {"about": "Simulated every 25 °C. Growth is the metal's atoms a nm² in the last cycle, and counts from 0.15. It's unlimited, as in chemical vapour deposition, if it's over 30 or if a dose of the precursor by itself still deposits over a quarter as much after 200 to 1,900 s of it, on the shared steps, which lack any traps or routes that this cycle's add. That deposit may then still be changing, by tenfold or more. What one reactant deposits otherwise is named at about that share, and etching is a net loss of the metal. Such rates assume an endless supply of gas. Self-limited growth needn't be saturated, since the cycle may clear the residues that stop a reactant by itself. A window is where growth is self-limited, the metal's share of the deposit is within 9 at.% of the film's, the precursor doesn't go on depositing with its residues, and no foreign solid is named. One is named only if it's favoured at the end of every dose (in unlimited growth, of the precursor's), among the elements and the incomplete set of compounds, nearly all binary, that were calculated. The face also has to hold over one atom a nm² of each of its foreign elements, even if only in whole ligands, so a solid may be favoured within a window too. Of several, the one that gains most for each of its atoms is named, though another may be more stable. Where the cycles swing, and no solid passes that test in all of them, one that passes it in over half of them is named. All four functionals put every checked deposition from a halide, a carbonyl or RuO4 too far uphill, by about half of its enthalpy's mean size, so a lack of growth, or etching, may be false even where they agree.", "doubt": "Any metal from the precursor by itself grows at this compound face's rates, though it would soon cover the face, so such growth may be false. As the precursor lands, a ligand already lets go of much of its hold on the metal, so its binding includes that, and its first barriers aren't those of the whole molecule. Whether a search finds such a form is partly chance, and can make similar precursors' binding differ by over 2 eV. The precursor's carbon has no sink in the model's main runs, so any that stays shuts the face, and limits the growth by assumption. A lack of deposition by the precursor alone, or a window's upper end, is therefore no sign that it's stable. In the other limit, if its carbon can also become graphite with no barrier, which may be too easy, the precursor alone first goes on depositing at 375 °C in rev-vdW-DF2. Only bare C atoms and chains become graphite, so any other fragments can jam the face, and delay that by over 100 K. ", "rev-vdW-DF2": {"outcomes": {"50 °C": "no growth of Ni2Al3; the co-reactant by itself, from the clean face, goes on depositing its own metal", "75 to 425 °C": "no growth of Ni2Al3, with solid C favoured; the co-reactant by itself, from the clean face, goes on depositing its own metal", "450 °C": "growth, off the film's composition, with solid C favoured; the co-reactant by itself, from the clean face, goes on depositing its own metal", "475 °C": "the cycles deposit an excess of the co-reactant's metal, off the film's composition, with solid C favoured; the co-reactant by itself, from the clean face, goes on depositing its own metal", "500 to 550 °C": "the cycles deposit an excess of the co-reactant's metal, off the film's composition, with solid C favoured; a dose converts or removes nearly all of the main solid within reach, so the amounts may depend on that assumed depth; the co-reactant by itself, from the clean face, goes on depositing its own metal", "575 to 625 °C": "unlimited growth, off the film's composition, with solid C favoured; a dose converts or removes nearly all of the main solid within reach, so the amounts may depend on that assumed depth; the co-reactant by itself, from the clean face, goes on depositing its own metal; the precursor by itself deposits more if its residues can form Ni3C (which is unstable to its elements at 300 °C, and so stands for an impure film)", "650 °C": "unlimited growth, off the film's composition, with solid C favoured; the co-reactant by itself, from the clean face, goes on depositing its own metal; the precursor by itself deposits more if its residues can form Ni3C (which is unstable to its elements at 300 °C, and so stands for an impure film)"}, "°C": [100, 150, 200, 250, 300, 350, 400], "Ni in a cycle": [0, 0, 0, 0, 0, 0, 0], "Al in a cycle": [0, 0, 0, 0, 0, 0, 0.011], "Ni from the precursor alone, with no sink for its carbon": [0, 0, 0, 0, 0, 0.0071, 0], "Ni from the precursor alone, if its residues can form solids, and its carbon graphite, with no barrier": [0, 0, 0, 0, 0, 0.019, 1.1], "atoms from Al(CH3CH(CH2)CH3)3 alone, in one dose after a long exposure of the clean face": [84, 1900, 28000, 60000, 53, 83, 390000], "still_changing_in_the_last_cycle": "75 to 100 and 350 °C", "earlier_cycles_that_did_grow_where_the_last_doesn't,_if_ten_or_more": {"50 °C": 10, "75 °C": 41}, "C left in broken ligands by its first dose": [6.4, 7.3, 15, 15, 15, 15, 15], "at_400_°C_where_the_cycles_give_no_growth": {"left_on_each_nm2": {"Al*": 12, "CH2C(C)CH2*": 3.2, "C*": 3.0, "Al(CH3CH(CH2)CH3)*": 3.0}, "most_limiting_step": "CH* + C* → CHC*, in the dose and purge of Al(CH3CH(CH2)CH3)3. Its barrier on the bare face is 2.90 eV. Made ten times faster both ways, it raises the growth a few cycles later from 0.0025 to 0.0056, the most of 26 tried that pile up no residue. Over the last 20 of 200 more cycles the mean growth is 0.0082 with that haste, and 0.0028 without."}}, "r²SCAN+rVV10": {"outcomes": {"50 to 75 °C": "no growth of Ni2Al3; the co-reactant by itself, from the clean face, goes on depositing its own metal", "100 °C": "growth, with solid C favoured; the co-reactant by itself, from the clean face, goes on depositing its own metal", "125 to 475 °C": "no growth of Ni2Al3, with solid C favoured; the co-reactant by itself, from the clean face, goes on depositing its own metal", "500 °C": "the cycles deposit an excess of the co-reactant's metal, with solid C favoured; the co-reactant by itself, from the clean face, goes on depositing its own metal", "525 to 550 °C": "the cycles deposit an excess of the co-reactant's metal, off the film's composition, with solid C favoured; the co-reactant by itself, from the clean face, goes on depositing its own metal", "575 °C": "the cycles deposit an excess of the co-reactant's metal, off the film's composition, with solid C favoured; a dose converts or removes nearly all of the main solid within reach, so the amounts may depend on that assumed depth; the co-reactant by itself, from the clean face, goes on depositing its own metal", "600 °C": "the cycles deposit an excess of the co-reactant's metal, off the film's composition, with solid Al4C3 favoured; a dose converts or removes nearly all of the main solid within reach, so the amounts may depend on that assumed depth; the co-reactant by itself, from the clean face, goes on depositing its own metal", "625 to 650 °C": "unlimited growth, off the film's composition, with solid C favoured; a dose converts or removes nearly all of the main solid within reach, so the amounts may depend on that assumed depth; the co-reactant by itself, from the clean face, goes on depositing its own metal; the precursor by itself deposits more if its residues can form Ni3C (which is unstable to its elements at 300 °C, and so stands for an impure film)"}, "°C": [100, 150, 200, 250, 300, 350, 400], "Ni in a cycle": [0.52, 0.036, 0.043, 0, 0, 0, 0], "Al in a cycle": [0.74, 0.036, 0, 0, 0, 0.011, 0], "Ni from the precursor alone, with no sink for its carbon": [0, 0.012, 0, 0, 0, 0, 0], "Ni from the precursor alone, if its residues can form solids, and its carbon graphite, with no barrier": [0, 0.012, 0, 0, 0, 0, 0.042], "atoms from Al(CH3CH(CH2)CH3)3 alone, in one dose after a long exposure of the clean face": [21, 340, 5700, 55000, 42000, 7.7, 22], "still_changing_in_the_last_cycle": "150 to 225, 350 and 475 °C", "earlier_cycles_that_did_grow_where_the_last_doesn't,_if_ten_or_more": {"125 °C": 21, "150 °C": 12, "175 °C": 72, "200 °C": 39, "225 °C": 17}, "C left in broken ligands by its first dose": [2.9, 6.5, 12, 15, 15, 14, 14], "at_75_°C_where_the_cycles_give_no_growth": {"left_on_each_nm2": {"Ni(CH2CHCH2)(CH2CHCH)*": 2.1, "Al(CH3CH(CH2)CH3)2(CH2CHCH2)*": 1.4, "H*": 0.94, "Ni(CH2CHCH2)*": 0.17}, "most_limiting_step": "Ni(CH2CHCH2)* → Ni* + CH2CHCH2*, in the dose and purge of Al(CH3CH(CH2)CH3)3. Its barrier on the bare face is 1.11 eV. Made ten times faster both ways, it raises the growth a few cycles later from 0.0019 to 0.078, the most of 5 tried that pile up no residue. Over the last 20 of 200 more cycles the mean growth is 0.089 with that haste, and 0.0003 without. It makes a bare adatom, which real growth may not need."}}, "optB88-vdW": {"outcomes": {"50 °C": "growth, off the film's composition; the co-reactant by itself, from the clean face, goes on depositing its own metal", "75 °C": "growth, with solid C favoured; the co-reactant by itself, from the clean face, goes on depositing its own metal", "100 to 425 °C": "no growth of Ni2Al3, with solid C favoured; the co-reactant by itself, from the clean face, goes on depositing its own metal", "450 °C": "the cycles deposit an excess of the co-reactant's metal, off the film's composition, with solid C favoured; the co-reactant by itself, from the clean face, goes on depositing its own metal", "475 to 575 °C": "the cycles deposit an excess of the co-reactant's metal, off the film's composition, with solid C favoured; a dose converts or removes nearly all of the main solid within reach, so the amounts may depend on that assumed depth; the co-reactant by itself, from the clean face, goes on depositing its own metal", "600 to 650 °C": "unlimited growth, off the film's composition, with solid C favoured; a dose converts or removes nearly all of the main solid within reach, so the amounts may depend on that assumed depth; the co-reactant by itself, from the clean face, goes on depositing its own metal; the precursor by itself deposits more if its residues can form Ni3C (which is unstable to its elements at 300 °C, and so stands for an impure film)"}, "°C": [100, 150, 200, 250, 300, 350, 400], "Ni in a cycle": [0, 0, 0, 0, 0, 0, 0], "Al in a cycle": [0, 0, 0, 0, 0, 0, 0], "Ni from the precursor alone, with no sink for its carbon": [0.024, 0, 0, 0, 0, 0, 0.015], "Ni from the precursor alone, if its residues can form solids, and its carbon graphite, with no barrier": [0.024, 0, 0, 0, 0, 0.015, 1.1], "atoms from Al(CH3CH(CH2)CH3)3 alone, in one dose after a long exposure of the clean face": [52, 1000, 13000, 7800, 36, 150, 180000], "where_the_layer_swings_from_cycle_to_cycle_so_that_the_last_ones'_mean_is_given": "75 °C", "C left in broken ligands by its first dose": [6.4, 7.6, 15, 15, 15, 15, 15]}, "RPBE": {"outcomes": {"50 to 100 °C": "no growth of Ni2Al3", "125 to 450 °C": "no growth of Ni2Al3, with solid C favoured", "475 to 575 °C": "unlimited growth, off the film's composition, with solid C favoured", "600 to 625 °C": "unlimited growth, off the film's composition, with solid C favoured; the precursor by itself deposits more if its residues can form Ni3C (which is unstable to its elements at 300 °C, and so stands for an impure film)", "650 °C": "unlimited growth, off the film's composition, with solid C favoured"}, "°C": [100, 150, 200, 250, 300, 350, 400], "Ni in a cycle": [0, 0, 0, 0, 0, 0, 0], "Al in a cycle": [0, 0, 0, 0, 0, 0, 0], "Ni from the precursor alone, with no sink for its carbon": [0, 0.026, 0, 0, 0, 0, 0], "Ni from the precursor alone, if its residues can form solids, and its carbon graphite, with no barrier": [0, 0.026, 0, 0, 0, 0, 0.25], "still_changing_in_the_last_cycle": "50 and 450 °C", "C left in broken ligands by its first dose": [3.7, 6.7, 7.8, 9.9, 10, 9.5, 5.8], "at_400_°C_where_the_cycles_give_no_growth": {"left_on_each_nm2": {"C*": 3.3, "Ni*": 2.7, "CH*": 2.5, "CH2C(C)CH2*": 0.28}, "most_limiting_step": "CH* + C* → CHC*, in the dose and purge of Al(CH3CH(CH2)CH3)3. Its barrier on the bare face is 2.84 eV. Made ten times faster both ways, it raises the growth a few cycles later from 0.00033 to 0.00092, the most of 7 tried that pile up no residue. Over the last 20 of 200 more cycles the mean growth is 0.044 with that haste, and 0.0015 without."}}, "rev-vdW-DF2, if every adsorbate crowds every other": {"50 °C": "no growth of Ni2Al3", "75 °C": "no growth of Ni2Al3; the co-reactant by itself, from the clean face, goes on depositing its own metal", "100 to 275 °C": "no growth of Ni2Al3, with solid C favoured; the co-reactant by itself, from the clean face, goes on depositing its own metal", "300 to 350 °C": "no growth of Ni2Al3, with solid C favoured", "375 to 400 °C": "unlimited growth, off the film's composition, with solid C favoured; the co-reactant by itself, from the clean face, goes on depositing its own metal", "425 to 475 °C": "no growth of Ni2Al3, with solid C favoured; the co-reactant by itself, from the clean face, goes on depositing its own metal", "500 to 625 °C": "unlimited growth, off the film's composition, with solid C favoured; the co-reactant by itself, from the clean face, goes on depositing its own metal", "650 °C": "unlimited growth, off the film's composition, with solid C favoured; the co-reactant by itself, from the clean face, goes on depositing its own metal; the precursor by itself deposits more if its residues can form Ni3C (which is unstable to its elements at 300 °C, and so stands for an impure film)"}}, "one_simulated_cycle": {"about": "Cycle 100 of rev-vdW-DF2's simulation at 400 °C, on each nm². Only the largest amounts are given.", "doses": [{"dose": "Ni(CH2CHCH2)2", "gases_given_off_less_taken_up": {"CH3C(CH2)CH3(g)": 0.011, "H2(g)": 0.0085}, "left_after_its_purge": {"Al*": 12, "CH2C(C)CH2*": 3.2, "C*": 3.0, "Al(CH3CH(CH2)CH3)*": 3.0}, "change_in_solids": {}}, {"dose": "Al(CH3CH(CH2)CH3)3", "gases_given_off_less_taken_up": {"CH3C(CH2)CH3(g)": 0.025, "Al(CH3CH(CH2)CH3)3(g)": -0.014, "H2(g)": 0.013}, "left_after_its_purge": {"Al*": 12, "CH2C(C)CH2*": 3.2, "C*": 3.0, "Al(CH3CH(CH2)CH3)*": 3.0}, "change_in_solids": {}}]}, "simulated_window_up_to_400_°C": {"rev-vdW-DF2": "none", "r²SCAN+rVV10": "none", "optB88-vdW": "none", "RPBE": "none", "agreement": "No functional has one.", "rev-vdW-DF2, if every adsorbate crowds every other": "none"}}